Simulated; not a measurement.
{"formula": "K2BaMo2O8", "space_group": "R-3m", "property": "band gap under pressure", "method": {"name": "r²SCAN, from cells of slightly less and more volume with the shape and atoms relaxed, at 0 K", "program": "dft", "known_error": "In our tests of r²SCAN on nine mostly stiff crystals without moments, the gap's dE/d ln V was on average 1.0 eV from the measured one and its dE/dP 7 meV per GPa, though a soft crystal's error per GPa can be many times that."}, "notes": ["The remaining notes are on the crystal's structure and ground state.", "In a wide-gap oxide of Ti, V, Nb, Ta, Mo or W, the gap in r²SCAN is typically 0 to 15% below the measured edge of absorption, by our tests."], "caution": "Some of these results are doubtful; see the notes after them.", "values": {"gap_slope_with_pressure_meV_per_GPa": -5.5, "gap_slope_with_log_volume_eV": 0.22, "least_direct_gap_slope_with_log_volume_eV": -0.03, "hydrostatic_bulk_modulus_GPa": 39.2}, "structure": {"cell": {"a": 5.999, "c": 21.411}, "sites": [["K", "6c", 0, 0, 0.1963], ["Ba", "3a", 0, 0, 0], ["Mo", "6c", 0, 0, 0.4041], ["O", "6c", 0, 0, 0.3217], ["O", "18h", 0.1613, 0.8387, 0.5694]], "relaxed_in": "r²SCAN", "starting_structure": "a calculated one from the Materials Cloud three-dimensional crystals database, as copied in the data set Massive Atomic Diversity"}, "ground_state": {"method": "r²SCAN", "program": "dft", "energy_above_hull_meV_per_atom": 0, "band_gap_eV": 4.89, "magnetic_order": "none"}, "notes_on_the_results": {"notes": ["With 2% less and more volume (steps of 0.02 in ln V), and the shape and atoms relaxed, the pressure changes by +0.83 and −0.74 GPa, which is a bulk modulus of 39.2 GPa. Each 1% of volume changes a by 0.40% and c by 0.19%.", "The r²SCAN gap changes by −5 meV when squeezed and by +4 meV when stretched, so dE/d ln V is 0.22 eV and dE/dP is −5.5 meV per GPa.", "The least direct gap changes by 0 meV when squeezed and by −1 meV when stretched, so its dE/d ln V is −0.03 eV and its dE/dP is 0.7 meV per GPa.", "A slope of under 1 eV in the volume is within the method's error, so even its sign is unsure."]}, "run_times": {"this_property": ["r²SCAN relaxation in a fixed cell, 5 runs (13 atoms, 196 k-points): from 7 s (1 step) to 16 s (2 steps) on 16 vCPUs (AMD EPYC), summing to 57 s.", "r²SCAN single point with band energies, 3 runs (13 atoms, 50 k-points, bands at 28 k-points): 10 to 11 s each on 4 vCPUs (AMD EPYC), summing to 32 s.", "Together these used 17 vCPU-minutes."]}}